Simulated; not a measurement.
{"formula": "Au4SnSb3", "space_group": "Imm2", "property": "Mössbauer parameters", "of": {"nucleus": "119Sn"}, "method": {"name": "r²SCAN", "program": "dft", "known_error": "In our tests its isomer shifts missed 27 measured ones by 0.12 mm/s on average, and its splittings were typically a quarter off, and too large for tin(II)."}, "notes": ["The parameters are for atoms at rest. Velocities are for the γ ray of 23.87 keV. The splitting has the sign of eQVzz, for the excited level's tabulated quadrupole moment Q of −132 mb (Stone, IAEA, INDC(NDS)-0833, 2021).", "The isomer shift is against CaSnO₃ or SnO₂, from the density at the nucleus by a straight line that is fitted to the measured shifts of 27 sites. How well it ranks similar crystals hasn't been tested.", "Spin–orbit coupling is left out, which can move the gradients at and beside Au, Sn and Sb. In our tests it moved some heavy elements' by next to nothing, and Bi's in Bi₂Se₃ by over half."], "caution": "The crystal's structure or ground state is in some doubt; see the notes after the results.", "values": {"sites": {"Sn": {"isomer_shift_mm_per_s": 2.63, "quadrupole_splitting_mm_per_s": -0.38, "Vzz_1e21_V_per_m2": 4.53, "asymmetry": 0.11, "Vzz_axis": "along b"}}}, "structure": {"cell": {"a": 4.416, "b": 11.179, "c": 7.651}, "sites": [["Au", "4d", 0, 0.1252, 0], ["Au", "4d", 0, 0.3758, 0.0058], ["Sn", "2a", 0, 0, 0.6691], ["Sb", "2b", 0, 0.5, 0.6676], ["Sb", "4d", 0, 0.2532, 0.3374]], "relaxed_in": "r²SCAN", "starting_structure": "a calculated one, made by putting other elements into a structure from the Materials Project or the Crystallography Open Database and relaxing it with the learned potential PET-OMat"}, "ground_state": {"method": "r²SCAN", "program": "dft", "energy_above_hull_meV_per_atom": 39, "magnetic_order": "none"}, "notes_on_the_results": {"notes": ["By Löwdin's projections, Sn's valence shell holds 1.78 s and 2.56 p electrons, of which the p orbital along the axis of Vzz holds 0.81 electrons, and the two across it 0.88 each on average. These counts move charge from anions to cations, so they compare only between sites with like neighbours, and to about 0.03 electron. In our tests an imbalance of under 0.2 electron followed the gradient poorly. In a few test crystals an s electron was worth about +3.6 mm/s of shift, and a p electron −0.4.", "The remaining notes are on the crystal's structure and ground state.", "Another structure of this formula, one from Alexandria in space group Pm-3m, lies 14 meV per atom below the crystal."]}, "run_times": {"this_property": ["r²SCAN single point with electric field gradients, 2 runs (8 atoms): 18 s (1,080 k-points) and 21 s (2,160 k-points) on 16 vCPUs.", "r²SCAN single point (8 atoms, 540 k-points): 79 s on 4 vCPUs (Intel Xeon).", "Together these used 16 vCPU-minutes."]}}